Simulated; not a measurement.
{"formula": "V3O7", "space_group": "C2/c", "property": "effective masses", "method": {"name": "r²SCAN+U without spin–orbit coupling or phonons, as the bare bands' conductivity masses, averaged over each edge's carriers at 300 K", "program": "The DFT code and BoltzTraP2 26.3.1"}, "notes": ["A carrier's mass is the harmonic mean over directions.", "The distance to the next band is the least at one k-point, among the states within 0.1 eV of the edge.", "A density-of-states mass is that of one band with both spins which would hold as many carriers.", "The moments are held in their order, which a real crystal may have lost at 300 K. Another order, even of nearly the same energy, can halve or double a heavy mass.", "Values are capped at 50 mₑ. A heavier mass is only rough, and the interpolation's noise can make it far too light.", "These masses can depend strongly on the U, and with the same U two codes differed by a quarter in one of our tests. Real carriers in such a crystal may hop as small polarons, which are left out.", "Coordinates of k are in the reciprocal axes of the conventional cell.", "The remaining notes are on the crystal's structure and ground state.", "r²SCAN+U can choose the wrong magnetic order, or give one to a crystal that really has none.", "A U can give moments to a compound with one d electron that really has none, as it does the metal SrVO₃, and VO₂, whose ions really pair."], "caution": "Some of these results are doubtful; see the notes after them.", "structure": {"cell": {"a": 22.075, "b": 3.654, "c": 18.294, "beta": 95.71}, "sites": [["V", "4e", 0, 0.1915, 0.25], ["V", "8f", 0.0315, 0.2514, 0.4445], ["V", "8f", 0.1614, 0.2544, 0.2542], ["V", "8f", 0.1702, 0.2454, 0.6241], ["V", "8f", 0.195, 0.186, 0.4404], ["O", "4e", 0, 0.7455, 0.25], ["O", "8f", 0.0026, 0.2481, 0.1405], ["O", "8f", 0.0238, 0.2501, 0.9744], ["O", "8f", 0.0891, 0.251, 0.2668], ["O", "8f", 0.1019, 0.2442, 0.5906], ["O", "8f", 0.1058, 0.2461, 0.4362], ["O", "8f", 0.1722, 0.2467, 0.7311], ["O", "8f", 0.183, 0.2536, 0.1529], ["O", "8f", 0.1929, 0.2603, 0.9396], ["O", "8f", 0.204, 0.2517, 0.3349], ["O", "8f", 0.2137, 0.2528, 0.5483]], "relaxed_in": "r²SCAN+U (U = 1 eV on V)", "starting_structure": "a calculated one from the Materials Project"}, "values": {"electron_mass_mₑ": 1.5, "electron_masses_by_direction_mₑ": {"along b": 0.61, "at 21° from the normal to the ab plane": 3.7, "at 21° from a": 7.1}, "electron_density_of_states_mass_mₑ": 1.2, "effective_density_of_conduction_states_at_300_K_per_cm3": 3.2e+19, "conduction_bottom_at": "zone-boundary point k = (1, 0, 0)", "distance_to_the_next_conduction_band_of_its_spin_eV": 0.0, "distance_to_the_conduction_bottom_of_the_other_spin_eV": 0.32, "hole_mass_mₑ": 22, "hole_masses_by_direction_mₑ": {"at 8° from the normal to the ab plane": 10, "at 8° from a": 40, "along b": "over 50"}, "hole_density_of_states_mass_mₑ": 10, "effective_density_of_valence_states_at_300_K_per_cm3": 7.9e+20, "valence_top_at": "Γ", "distance_to_the_next_valence_band_of_its_spin_eV": 0.0, "distance_to_the_valence_top_of_the_other_spin_eV": 1.2}, "ground_state": {"method": "r²SCAN+U", "program": "dft", "energy_above_hull_meV_per_atom": 0, "magnetic_order": "ferromagnetic", "kind_of_order_is_decided_in_this_method": false}, "notes_on_the_results": {"notes": ["Holes, whose edge lies at Γ: 10.1 mₑ at 8° from the normal to the ab plane, 39.9 at 8° from a and 98 along b, with a harmonic mean of 22.3. Their density-of-states mass, that of one band with both spins which would hold as many carriers as all their valleys do, is 10.0 mₑ. At the edge's own wavevector, the next band of its spin lies 0.08 eV lower. Among the states within 0.1 eV of the edge, that vertical distance falls to zero. The other spin's edge lies about 1.20 eV lower.", "HSE06 puts the valence top at zone-boundary point k = (1, 0, 0), so the holes' masses may differ from these.", "The gap of these bands, 0.84 eV, is well under HSE06's, 2.20, but HSE06 can overstate the gaps of such compounds, so either may be the nearer.", "A check of the slopes at some points suggests that the interpolation makes the electrons about 8% too heavy.", "The remaining notes are on the crystal's structure and ground state.", "The magnetic order is undecided, since the lowest states are too close to rank with confidence.", "The gap depends on the order: in r²SCAN+U and on the same k-points, another state, with opposed spins and no net moment, has a gap that is 0.07 eV wider."], "on_the_method": {"known_error": "We have no test on magnets or on bands as narrow as its holes', whose masses depend strongly on the functional and the U, and whose real carriers often hop as small polarons."}}, "run_times": {"this_property": ["r²SCAN+U single point with band energies, 9 runs (60 atoms, 80 k-points, spin-polarised): from 65 s (bands at 1 k-point) to 4.0 min (bands at 160 k-points) on 16 vCPUs, summing to 28 min.", "BoltzTraP2, band interpolation and Boltzmann transport (60 atoms, 20 bands, 396 irreducible k-points): 7 s on 4 vCPUs (AMD EPYC).", "Together these used 7.3 vCPU-hours."]}}